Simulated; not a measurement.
{"material": "monolayer h-BN on TaSe₂", "family": "monolayer boron nitride on conductors", "design": {"channel": "h-BN", "contact": "TaSe2", "face": null}, "system": "monolayer h-BN on TaSe₂", "channel": "h-BN", "contact": "TaSe₂", "contact_structure": "2H", "contact_face": "(0001)", "method": "One unstrained sheet on a slab of the contact, relaxed in r²SCAN+rVV10 by our DFT code, with 0.1 eV of Gaussian smearing, from a structure that the learned potential PET-MAD had chosen and relaxed. The free sheet's HSE06 band edges, with spin–orbit shifts from r²SCAN in VASP, are placed by the electrostatic potential at the sheet's innermost atoms. The values are the cells' weighted mean.", "check_against_measurements": {"summary": "Against published spectra on nine clean conductors (graphite, and faces of Cu, Ni, Pt, Ir, Rh and Ru, such as those of Fernandez et al.), the hole barriers were all too low, by 0.49 eV on average. The change from one contact to another was 0.40 eV off (root mean square), against 0.93 for predicting no change, or 0.39 against 0.52 without Ni. Rh counts at the upper of its two bands, and Ru at an upper band that was read by eye from a figure of Brugger et al. (2008). With the value that they state, the change is 1.14 eV off, against 1.44. A tenth measured contact gave no result. The other properties, the metallic compounds and the layered conductors but graphite weren't compared. These figures are from single relaxations, with no second start close to the contact.", "properties": {"hole barrier": {"bar": "missed, with an error in a change of 1.14 eV if Ru counts at its source's own value, against a bar of 0.40 and 1.44 for predicting no change, though the least resolved change rests on the 0.40 eV that its upper band gives", "least_change_taken_as_resolved": "0.4 eV"}}}, "known_limit": "A grown sheet's large moiré, with its tightly and loosely bound regions, isn't represented. Free h-BN's calculated conduction edge lies at Γ and near the vacuum level, so it is probably a diffuse state outside the sheet, which a contact would move. It was shifted rigidly all the same. The barrier to the sheet's own band at K is about 0.5 eV higher.", "limits": "This is an ideal, clean and static contact to an undoped sheet, unlike a metal that is evaporated straight onto one. The free sheet's edges are moved rigidly, which leaves out the contact's screening of the gap and the mixing of their states. Barriers read from transistors can be far lower. Only pure Fe, Co and Ni have spin, and no charge density wave is looked for, though a contact's free top layer can relax into one. The sheet can shift one thin slab's work function by up to about 0.3 eV.", "definitions": "The electron barrier is the sheet's conduction edge less the Fermi level, and the hole barrier the Fermi level less its valence edge. The spacing is between the two facing planes of atoms. The work of separation parts the two without letting either relax.", "free_sheet": {"structure": "honeycomb", "lattice_A": [2.499, 2.499], "ionisation_energy_eV": 6.576, "electron_affinity_eV": 0.955}, "values": {"electron_barrier_eV": 4.425, "hole_barrier_eV": 1.196, "work_function_of_slab_underside_eV": 5.607, "vacuum_level_change_on_adding_sheet_eV": -0.18, "rigid_work_of_separation_J_per_m2": 0.272, "spacing_between_outer_planes_A": 3.453}, "cells": [{"contact_thickness": "2 layers", "contact_strains": [-0.0132, -0.0132], "area_A2": 70.33, "weight": 0.241, "values": {"electron_barrier_eV": 4.418, "hole_barrier_eV": 1.203, "work_function_of_slab_underside_eV": 5.568, "vacuum_level_change_on_adding_sheet_eV": -0.148, "rigid_work_of_separation_J_per_m2": 0.281, "spacing_between_outer_planes_A": 3.464}, "largest_force_eV_per_A": 0.038, "structure_from_learned_potential": {"cell_A": [[-2.499, 8.658, 0.0], [-6.249, -6.494, 0.0], [0.0, 0.0, 27.36]], "symbols": ["B", "N", "B", "N", "B", "N", "B", "N", "B", "N", "B", "N", "B", "N", "B", "N", "B", "N", "B", "N", "B", "N", "B", "N", "B", "N", "Se", "Se", "Se", "Se", "Se", "Se", "Se", "Ta", "Ta", "Ta", "Ta", "Ta", "Ta", "Ta", "Se", "Se", "Se", "Se", "Se", "Se", "Se", "Se", "Se", "Se", "Se", "Se", "Se", "Se", "Ta", "Ta", "Ta", "Ta", "Ta", "Ta", "Ta", "Se", "Se", "Se", "Se", "Se", "Se", "Se"], "positions_A": [[-5.152, -4.135, 20.301], [-5.153, -2.692, 20.347], [-6.402, -1.97, 20.336], [-6.402, -0.528, 20.36], [-7.651, 0.192, 20.313], [-7.651, 1.636, 20.302], [-3.904, -1.971, 20.336], [-3.903, -0.529, 20.36], [-5.152, 0.192, 20.345], [-5.152, 1.635, 20.326], [-6.401, 2.357, 20.298], [-6.403, 3.801, 20.298], [-2.654, 0.192, 20.311], [-2.653, 1.636, 20.304], [-3.903, 2.357, 20.298], [-3.903, 3.8, 20.288], [-5.153, 4.522, 20.292], [-5.154, 5.965, 20.315], [-0.153, 0.193, 20.281], [-0.154, 1.637, 20.292], [-1.403, 2.358, 20.292], [-1.403, 3.802, 20.315], [-2.653, 4.522, 20.294], [-2.653, 5.965, 20.303], [-3.904, 6.686, 20.296], [-3.904, 8.129, 20.299], [-0.123, 0.069, 16.955], [-2.089, 2.851, 16.958], [-3.513, -0.24, 16.962], [-4.944, -3.336, 16.96], [-4.048, 5.632, 16.958], [-5.479, 2.546, 16.959], [-6.91, -0.55, 16.962], [-1.91, 0.892, 15.281], [-3.874, 3.673, 15.28], [-5.304, 0.583, 15.287], [-6.732, -2.511, 15.285], [-3.339, -2.203, 15.286], [-7.266, 3.363, 15.28], [-2.448, 6.767, 15.282], [-0.126, 0.067, 13.605], [-2.088, 2.852, 13.606], [-3.519, -0.243, 13.611], [-4.946, -3.334, 13.609], [-4.055, 5.633, 13.607], [-5.48, 2.539, 13.606], [-6.909, -0.55, 13.61], [-1.607, -1.134, 10.351], [-3.571, 1.649, 10.351], [-4.999, -1.443, 10.351], [-6.427, -4.535, 10.351], [-5.534, 4.432, 10.351], [-6.963, 1.34, 10.351], [-2.142, 4.741, 10.351], [-1.785, 0.825, 8.682], [-3.749, 3.608, 8.682], [-5.177, 0.515, 8.682], [-6.606, -2.577, 8.682], [-3.214, -2.268, 8.682], [-7.141, 3.298, 8.682], [-2.321, 6.7, 8.682], [-1.607, -1.134, 7.0], [-3.571, 1.649, 7.0], [-4.999, -1.443, 7.0], [-6.427, -4.535, 7.0], [-5.534, 4.432, 7.0], [-6.963, 1.34, 7.0], [-2.142, 4.741, 7.0]]}, "structure_after_dft": {"cell_A": [[-2.499, 8.658, 0.0], [-6.249, -6.494, 0.0], [0.0, 0.0, 27.36]], "symbols": ["B", "N", "B", "N", "B", "N", "B", "N", "B", "N", "B", "N", "B", "N", "B", "N", "B", "N", "B", "N", "B", "N", "B", "N", "B", "N", "Se", "Se", "Se", "Se", "Se", "Se", "Se", "Ta", "Ta", "Ta", "Ta", "Ta", "Ta", "Ta", "Se", "Se", "Se", "Se", "Se", "Se", "Se", "Se", "Se", "Se", "Se", "Se", "Se", "Se", "Ta", "Ta", "Ta", "Ta", "Ta", "Ta", "Ta", "Se", "Se", "Se", "Se", "Se", "Se", "Se"], "positions_A": [[-5.155, -4.137, 20.327], [-5.155, -2.694, 20.366], [-6.405, -1.973, 20.363], [-6.405, -0.53, 20.384], [-7.654, 0.191, 20.341], [-7.654, 1.634, 20.326], [-3.906, -1.973, 20.358], [-3.906, -0.53, 20.379], [-5.155, 0.191, 20.375], [-5.155, 1.634, 20.348], [-6.404, 2.356, 20.326], [-6.405, 3.799, 20.312], [-2.656, 0.191, 20.337], [-2.656, 1.634, 20.321], [-3.906, 2.356, 20.319], [-3.905, 3.799, 20.295], [-5.155, 4.521, 20.306], [-5.156, 5.964, 20.323], [-0.156, 0.191, 20.312], [-0.156, 1.635, 20.313], [-1.406, 2.356, 20.317], [-1.406, 3.8, 20.331], [-2.655, 4.521, 20.31], [-2.655, 5.964, 20.316], [-3.906, 6.685, 20.314], [-3.906, 8.128, 20.318], [-0.061, 0.04, 16.875], [-2.02, 2.825, 16.866], [-3.448, -0.264, 16.87], [-4.873, -3.371, 16.871], [-3.986, 5.605, 16.86], [-5.417, 2.514, 16.867], [-6.848, -0.584, 16.869], [-1.837, 0.869, 15.186], [-3.807, 3.638, 15.187], [-5.241, 0.549, 15.19], [-6.646, -2.543, 15.188], [-3.281, -2.219, 15.189], [-7.209, 3.327, 15.186], [-2.374, 6.753, 15.187], [-0.059, 0.038, 13.508], [-2.017, 2.825, 13.517], [-3.449, -0.266, 13.518], [-4.871, -3.369, 13.514], [-3.985, 5.605, 13.524], [-5.414, 2.509, 13.518], [-6.843, -0.584, 13.518], [-1.607, -1.134, 10.425], [-3.571, 1.649, 10.425], [-4.999, -1.443, 10.425], [-6.427, -4.535, 10.425], [-5.534, 4.432, 10.425], [-6.963, 1.34, 10.425], [-2.142, 4.741, 10.425], [-1.785, 0.825, 8.755], [-3.749, 3.608, 8.755], [-5.177, 0.515, 8.755], [-6.606, -2.577, 8.755], [-3.214, -2.268, 8.755], [-7.141, 3.298, 8.755], [-2.321, 6.7, 8.755], [-1.607, -1.134, 7.074], [-3.571, 1.649, 7.074], [-4.999, -1.443, 7.074], [-6.427, -4.535, 7.074], [-5.534, 4.432, 7.074], [-6.963, 1.34, 7.074], [-2.142, 4.741, 7.074]]}}, {"contact_thickness": "2 layers", "contact_strains": [0.0042, 0.0042], "area_A2": 135.25, "weight": 0.759, "values": {"electron_barrier_eV": 4.428, "hole_barrier_eV": 1.193, "work_function_of_slab_underside_eV": 5.62, "vacuum_level_change_on_adding_sheet_eV": -0.19, "rigid_work_of_separation_J_per_m2": 0.269, "spacing_between_outer_planes_A": 3.449}, "largest_force_eV_per_A": 0.029, "structure_from_learned_potential": {"cell_A": [[12.497, 0.0, 0.0], [-6.249, 10.823, 0.0], [0.0, 0.0, 27.257]], "symbols": ["B", "N", "B", "N", "B", "N", "B", "N", "B", "N", "B", "N", "B", "N", "B", "N", "B", "N", "B", "N", "B", "N", "B", "N", "B", "N", "B", "N", "B", "N", "B", "N", "B", "N", "B", "N", "B", "N", "B", "N", "B", "N", "B", "N", "B", "N", "B", "N", "B", "N", "Se", "Se", "Se", "Se", "Se", "Se", "Se", "Se", "Se", "Se", "Se", "Se", "Se", "Ta", "Ta", "Ta", "Ta", "Ta", "Ta", "Ta", "Ta", "Ta", "Ta", "Ta", "Ta", "Ta", "Se", "Se", "Se", "Se", "Se", "Se", "Se", "Se", "Se", "Se", "Se", "Se", "Se", "Se", "Se", "Se", "Se", "Se", "Se", "Se", "Se", "Se", "Se", "Se", "Se", "Se", "Ta", "Ta", "Ta", "Ta", "Ta", "Ta", "Ta", "Ta", "Ta", "Ta", "Ta", "Ta", "Ta", "Se", "Se", "Se", "Se", "Se", "Se", "Se", "Se", "Se", "Se", "Se", "Se", "Se"], "positions_A": [[7.418, 5.88, 20.205], [7.419, 7.323, 20.21], [6.169, 8.044, 20.221], [6.17, 9.488, 20.219], [4.92, 10.208, 20.211], [4.919, 11.652, 20.215], [3.67, 12.375, 20.215], [3.67, 13.818, 20.25], [2.421, 14.539, 20.22], [2.421, 15.982, 20.221], [9.92, 5.879, 20.213], [9.919, 7.323, 20.208], [8.669, 8.046, 20.202], [8.669, 9.49, 20.226], [7.42, 10.21, 20.212], [7.419, 11.653, 20.216], [6.168, 12.374, 20.212], [6.168, 13.816, 20.23], [4.92, 14.538, 20.235], [4.92, 15.981, 20.236], [12.418, 5.88, 20.208], [12.418, 7.323, 20.203], [11.168, 8.045, 20.208], [11.167, 9.488, 20.24], [9.919, 10.211, 20.234], [9.92, 11.653, 20.249], [8.67, 12.374, 20.215], [8.669, 13.817, 20.207], [7.418, 14.538, 20.204], [7.419, 15.982, 20.21], [14.918, 5.882, 20.214], [14.918, 7.325, 20.233], [13.667, 8.045, 20.206], [13.667, 9.488, 20.209], [12.417, 10.209, 20.218], [12.418, 11.652, 20.23], [11.169, 12.373, 20.224], [11.169, 13.816, 20.212], [9.919, 14.538, 20.203], [9.918, 15.982, 20.224], [17.416, 5.881, 20.226], [17.416, 7.323, 20.257], [16.168, 8.045, 20.234], [16.168, 9.488, 20.226], [14.918, 10.209, 20.2], [14.918, 11.653, 20.204], [13.668, 12.374, 20.203], [13.668, 13.818, 20.208], [12.418, 14.539, 20.202], [12.417, 15.982, 20.216], [-0.16, 0.042, 16.853], [3.2, 0.873, 16.858], [0.803, 3.374, 16.855], [-1.606, 5.875, 16.856], [-4.005, 8.368, 16.852], [6.566, 1.71, 16.857], [4.169, 4.206, 16.852], [1.76, 6.701, 16.854], [-0.636, 9.198, 16.855], [9.936, 2.538, 16.859], [7.527, 5.036, 16.853], [5.126, 7.537, 16.859], [2.721, 10.034, 16.853], [1.28, 1.433, 15.2], [4.639, 2.256, 15.201], [2.243, 4.759, 15.199], [-0.162, 7.254, 15.197], [-2.559, 9.756, 15.201], [8.012, 3.091, 15.202], [5.603, 5.6, 15.198], [3.205, 8.088, 15.201], [0.796, 10.593, 15.2], [-1.124, 3.929, 15.203], [-3.531, 6.423, 15.198], [6.565, 8.918, 15.2], [10.41, 0.595, 15.2], [-0.162, 0.042, 13.549], [3.201, 0.873, 13.547], [0.797, 3.374, 13.549], [-1.605, 5.869, 13.547], [-4.006, 8.369, 13.549], [6.566, 1.711, 13.549], [4.165, 4.203, 13.548], [1.763, 6.702, 13.547], [-0.64, 9.199, 13.547], [9.932, 2.54, 13.55], [7.526, 5.034, 13.549], [5.124, 7.537, 13.544], [2.72, 10.032, 13.549], [-0.481, 1.943, 10.308], [2.884, 2.775, 10.308], [0.481, 5.273, 10.308], [-1.923, 7.77, 10.308], [-4.326, 10.268, 10.308], [6.249, 3.608, 10.308], [3.845, 6.105, 10.308], [1.442, 8.603, 10.308], [5.287, 0.278, 10.308], [9.613, 4.44, 10.308], [7.21, 6.938, 10.308], [4.807, 9.435, 10.308], [8.652, 1.11, 10.308], [1.442, 1.388, 8.663], [4.807, 2.22, 8.663], [2.403, 4.718, 8.663], [0.0, 7.215, 8.663], [-2.403, 9.713, 8.663], [8.171, 3.053, 8.663], [5.768, 5.55, 8.663], [3.365, 8.048, 8.663], [0.961, 10.545, 8.663], [-0.961, 3.885, 8.663], [-3.365, 6.383, 8.663], [6.729, 8.88, 8.663], [10.574, 0.555, 8.663], [-0.481, 1.943, 7.0], [2.884, 2.775, 7.0], [0.481, 5.273, 7.0], [-1.923, 7.77, 7.0], [-4.326, 10.268, 7.0], [6.249, 3.608, 7.0], [3.845, 6.105, 7.0], [1.442, 8.603, 7.0], [5.287, 0.278, 7.0], [9.613, 4.44, 7.0], [7.21, 6.938, 7.0], [4.807, 9.435, 7.0], [8.652, 1.11, 7.0]]}, "structure_after_dft": {"cell_A": [[12.497, 0.0, 0.0], [-6.249, 10.823, 0.0], [0.0, 0.0, 27.257]], "symbols": ["B", "N", "B", "N", "B", "N", "B", "N", "B", "N", "B", "N", "B", "N", "B", "N", "B", "N", "B", "N", "B", "N", "B", "N", "B", "N", "B", "N", "B", "N", "B", "N", "B", "N", "B", "N", "B", "N", "B", "N", "B", "N", "B", "N", "B", "N", "B", "N", "B", "N", "Se", "Se", "Se", "Se", "Se", "Se", "Se", "Se", "Se", "Se", "Se", "Se", "Se", "Ta", "Ta", "Ta", "Ta", "Ta", "Ta", "Ta", "Ta", "Ta", "Ta", "Ta", "Ta", "Ta", "Se", "Se", "Se", "Se", "Se", "Se", "Se", "Se", "Se", "Se", "Se", "Se", "Se", "Se", "Se", "Se", "Se", "Se", "Se", "Se", "Se", "Se", "Se", "Se", "Se", "Se", "Ta", "Ta", "Ta", "Ta", "Ta", "Ta", "Ta", "Ta", "Ta", "Ta", "Ta", "Ta", "Ta", "Se", "Se", "Se", "Se", "Se", "Se", "Se", "Se", "Se", "Se", "Se", "Se", "Se"], "positions_A": [[7.426, 5.882, 20.224], [7.426, 7.325, 20.222], [6.176, 8.046, 20.238], [6.176, 9.489, 20.225], [4.927, 10.211, 20.226], [4.926, 11.655, 20.218], [3.677, 12.377, 20.229], [3.676, 13.819, 20.26], [2.427, 14.541, 20.24], [2.428, 15.984, 20.24], [9.926, 5.882, 20.242], [9.926, 7.325, 20.227], [8.676, 8.047, 20.222], [8.676, 9.491, 20.236], [7.426, 10.212, 20.222], [7.426, 11.655, 20.218], [6.176, 12.376, 20.219], [6.176, 13.819, 20.236], [4.926, 14.54, 20.253], [4.927, 15.983, 20.259], [12.425, 5.882, 20.234], [12.425, 7.325, 20.223], [11.175, 8.047, 20.232], [11.174, 9.49, 20.253], [9.925, 10.212, 20.253], [9.926, 11.655, 20.268], [8.676, 12.376, 20.234], [8.676, 13.819, 20.221], [7.426, 14.54, 20.222], [7.426, 15.984, 20.226], [14.924, 5.883, 20.237], [14.925, 7.326, 20.256], [13.675, 8.047, 20.233], [13.675, 9.49, 20.229], [12.425, 10.212, 20.241], [12.425, 11.654, 20.243], [11.175, 12.376, 20.246], [11.176, 13.819, 20.228], [9.926, 14.541, 20.223], [9.925, 15.984, 20.235], [17.424, 5.883, 20.241], [17.424, 7.325, 20.269], [16.174, 8.047, 20.259], [16.175, 9.49, 20.246], [14.925, 10.211, 20.226], [14.924, 11.655, 20.219], [13.674, 12.376, 20.223], [13.675, 13.819, 20.222], [12.425, 14.541, 20.219], [12.424, 15.984, 20.222], [-0.01, 0.004, 16.783], [3.333, 0.81, 16.788], [0.953, 3.35, 16.746], [-1.436, 5.856, 16.829], [-3.864, 8.324, 16.749], [6.767, 1.685, 16.762], [4.31, 4.113, 16.761], [1.884, 6.676, 16.828], [-0.492, 9.143, 16.844], [10.111, 2.483, 16.784], [7.633, 5.031, 16.768], [5.25, 7.519, 16.808], [2.851, 9.992, 16.766], [1.421, 1.401, 15.122], [4.813, 2.116, 15.124], [2.402, 4.837, 15.124], [-0.014, 7.244, 15.119], [-2.312, 9.698, 15.125], [8.245, 3.141, 15.125], [5.647, 5.615, 15.124], [3.316, 7.988, 15.124], [0.864, 10.489, 15.124], [-1.039, 3.981, 15.126], [-3.3, 6.334, 15.125], [6.702, 8.868, 15.122], [10.548, 0.508, 15.122], [-0.01, 0.003, 13.47], [3.335, 0.81, 13.468], [0.951, 3.35, 13.51], [-1.438, 5.852, 13.426], [-3.863, 8.325, 13.508], [6.767, 1.685, 13.496], [4.311, 4.113, 13.497], [1.887, 6.678, 13.426], [-0.495, 9.145, 13.41], [10.11, 2.485, 13.472], [7.633, 5.032, 13.491], [5.25, 7.518, 13.448], [2.852, 9.99, 13.489], [-0.481, 1.943, 10.367], [2.884, 2.775, 10.367], [0.481, 5.273, 10.367], [-1.923, 7.77, 10.367], [-4.326, 10.268, 10.367], [6.249, 3.608, 10.367], [3.845, 6.105, 10.367], [1.442, 8.603, 10.367], [5.287, 0.278, 10.367], [9.613, 4.44, 10.367], [7.21, 6.938, 10.367], [4.807, 9.435, 10.367], [8.652, 1.11, 10.367], [1.442, 1.388, 8.716], [4.807, 2.22, 8.716], [2.403, 4.718, 8.716], [0.0, 7.215, 8.716], [-2.403, 9.713, 8.716], [8.171, 3.053, 8.716], [5.768, 5.55, 8.716], [3.365, 8.048, 8.716], [0.961, 10.545, 8.716], [-0.961, 3.885, 8.716], [-3.365, 6.383, 8.716], [6.729, 8.88, 8.716], [10.574, 0.555, 8.716], [-0.481, 1.943, 7.055], [2.884, 2.775, 7.055], [0.481, 5.273, 7.055], [-1.923, 7.77, 7.055], [-4.326, 10.268, 7.055], [6.249, 3.608, 7.055], [3.845, 6.105, 7.055], [1.442, 8.603, 7.055], [5.287, 0.278, 7.055], [9.613, 4.44, 7.055], [7.21, 6.938, 7.055], [4.807, 9.435, 7.055], [8.652, 1.11, 7.055]]}}], "notes_on_the_results": {"notes": ["in the second cell, the contact's top layer has distorted, by up to 0.12 Å, as in a charge density wave that fits this cell or by the sheet's pull, while the slab's bottom was held flat, so the barriers and the step in the vacuum level include any change that this makes in the contact"]}, "run_times": ["starting structure from the learned potential PET-MAD, 2 runs (68 to 128 atoms): 55 to 65 s each on 16 vCPUs (AMD EPYC).", "r²SCAN+rVV10 relaxation in our DFT code (68 atoms): 215 s on 16 vCPUs (AMD EPYC).", "r²SCAN+rVV10 single point in our DFT code, 2 runs (68 to 128 atoms): 192 to 244 s each on 60 vCPUs (AMD EPYC).", "r²SCAN+rVV10 single points on the whole and its two parts in our DFT code (68 atoms): 164 s on 16 vCPUs (AMD EPYC).", "r²SCAN+rVV10 relaxation in our DFT code (128 atoms): 2,441 s on 60 vCPUs (Intel Xeon).", "r²SCAN+rVV10 single points on the whole and its two parts in our DFT code (128 atoms): 205 s on 60 vCPUs (AMD EPYC)."]}